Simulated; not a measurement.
{"formula": "MgNi2O4", "space_group": "C2/m", "property": "relaxed structure and formation energy", "method": {"name": "r²SCAN+U (U = 2.4 eV on Ni)", "program": "dft", "known_error": "On oxides and halides with a U in our tests, it missed measured formation enthalpies by 0.03 eV per atom and volumes by 1% on average. Its competing phases and elements may have used any of our builds. Put on one zero, their energies agreed within 0.13 meV per atom in nine of ten, but about one magnetic run in fifty ended in another state."}, "notes": ["A learned potential took the relaxation's first steps, and DFT finished it. No distortion of lower symmetry was looked for, except any that an order of spins or orbitals brings, so the crystal may be unstable against one.", "The hull is built from a list of measured and predicted phases of these elements, in the same method. Most of those were relaxed by a learned potential and then loosely by DFT, which in a few left the potential's cell as it was.", "The energies of the metals with a U, and of O₂, F₂ and Cl₂, each have a shift that is fitted to measured formation enthalpies.", "A label such as Ni1 counts that element's sites, in the structure's order.", "The formation energy is relative to hcp Mg, Ni's fitted energy and O₂'s fitted energy.", "In our tests on oxides of divalent Mn or Ni, the gap in r²SCAN with a U was mostly too narrow, by up to 1.8 eV.", "r²SCAN+U can choose the wrong magnetic order, or give one to a crystal that really has none.", "With a U, an order of the d orbitals can distort a crystal far more than it really does."], "caution": "Some of these results are doubtful; see the notes after them.", "values": {"formation_energy_eV_per_atom": -1.559, "energy_above_hull_meV_per_atom": 40, "band_gap_eV": 0.17, "gap_is_direct": false, "least_direct_gap_eV": 0.41, "density_g_per_cm3": 4.91, "volume_Å3_per_atom": 9.94, "magnetic_order": "ferromagnetic", "kind_of_order_is_decided_in_this_method": true, "net_moment_μB_per_formula_unit": 2.0, "dimensions_of_bonding": 3, "is_polar": false, "nearest_neighbours_Å": {"Ni–O": 1.87, "Mg–O": 1.94}, "neighbours": {"Mg": "4 O (1 at 1.94, 1 at 1.96 and 2 at 1.97 Å) [MgO₄ tetrahedron]", "Ni1": "6 O (2 at 2.02 and 4 at 2.05 Å) [NiO₆ octahedron, angles 78 to 102°]", "Ni2": "6 O at 1.88 Å [NiO₆ octahedron, angles 87 to 93°]", "Ni3": "6 O (2 at 1.87, 2 at 1.91 and 2 at 2.10 Å) [NiO₆ octahedron, uneven bonds, angles 80 to 100°]", "O1": "3 Ni (1 at 1.88 and 2 at 2.10 Å) and 1 Mg at 1.96 Å", "O2": "3 Ni (2 at 1.87 and 1 at 2.02 Å) and 1 Mg at 1.94 Å", "O3": "3 Ni (1 at 1.88, 1 at 1.91 and 1 at 2.05 Å) and 1 Mg at 1.97 Å"}, "shortest_distances_of_other_pairs_Å": {"Ni–Ni": 2.9, "Mg–Ni": 3.32, "Mg–Mg": 3.36}, "lowest_mixture_of_other_formulas": [{"formula": "Mg4Ni3O8", "space_group": "I4/mmm", "share_of_atoms": 0.536, "formation_energy_eV_per_atom": -2.152, "structure_is_from": "our own calculations"}, {"formula": "Ni7O8", "space_group": "Fm-3m", "share_of_atoms": 0.383, "formation_energy_eV_per_atom": -1.166, "structure_is_from": "our own calculations"}, {"formula": "O2", "share_of_atoms": 0.082}], "energy_above_that_mixture_meV_per_atom": 40}, "structure": {"cell": {"a": 10.042, "b": 5.806, "c": 5.89, "beta": 125.84}, "sites": [["Mg", "4i", 0.375, 0, 0.6021], ["Ni", "2a", 0, 0, 0], ["Ni", "2c", 0, 0, 0.5], ["Ni", "4e", 0.25, 0.25, 0], ["O", "4i", 0.2308, 0, 0.725], ["O", "4i", 0.2456, 0, 0.1954], ["O", "8j", 0.016, 0.2236, 0.7468]], "relaxed_in": "r²SCAN+U (U = 2.4 eV on Ni)", "before_relaxation": {"source": "a calculated one from the Materials Project", "space_group": "Fd-3m", "origin_choice": 2, "cell": {"a": 8.359}, "sites": [["Mg", "8a", 0.125, 0.125, 0.125], ["Ni", "16d", 0.5, 0.5, 0.5], ["O", "32e", 0.2621, 0.2621, 0.2621]]}}, "notes_on_the_results": {"notes": ["The crystal's relaxation began in space group Fd-3m with 14 atoms in the primitive cell, and didn't keep that symmetry.", "Through its 4 O, Mg shares corners with 12 Ni. Through its 6 O, each Ni shares edges with 6 Ni, and corners with 6 Mg.", "Another structure of this formula, one from our own calculations in space group Imma, lies 36 meV per atom below the crystal. That structure has a formation energy of −1.596 eV per atom and 10.0 Å³ per atom, and is listed with 14 atoms in its primitive cell. On its own mesh of k-points, that structure's gap is 1.2 eV in r²SCAN+U (a full calculation may find another magnetic order, and a gap that differs by about 1 eV).", "Occupations of the d shells' natural orbitals, out of 1 for each spin, with U = 2.4 eV on Ni: Ni3, majority 1.00, 0.99 × 3, 0.60 and minority 1.00 × 2, 0.99, 0.35, 0.24; Ni1, majority 1.00 × 2, 0.99 × 3 and minority 1.00 × 2, 0.99, 0.16, 0.15; Ni2, majority 1.00, 0.99 × 2, 0.54 × 2 and minority 1.00 × 3, 0.52, 0.50.", "The electrons with a U may settle in several states, and this is the lowest that a search found in this cell. The orbitals with a U have less symmetry than the starting structure, and the atoms were free to follow.", "The band gap is indirect, from Γ to the zone-boundary point k = (0.5, 0.5, −0.5). Both edges of the gap belong to the majority spin. The least direct gap within one spin lies at the zone-boundary point k = (0.5, 0.5, −0.5). Here k is in the reciprocal axes of the conventional cell."]}, "run_times": {"relaxation_and_ground_state": ["The learned potential PET-OMat, first guess at the structure, which DFT may not use (14 atoms): 14 s on 4 vCPUs (Intel Xeon).", "r²SCAN+U single point, 32 runs: from 6 s (14 atoms, 5×5×5 k-mesh, light settings) to 34 s (28 atoms, 24 k-points, spin-polarised, light settings) on 4 vCPUs (AMD EPYC), summing to 7.9 min.", "r²SCAN+U single point, 15 runs (spin-polarised): from 10 s (14 atoms, 864 k-points) to 3.4 min (28 atoms, 378 k-points) on 16 vCPUs (AMD EPYC), summing to 8.3 min.", "r²SCAN+U search for the lowest filling of the orbitals, 4 runs (spin-polarised, light settings): from 6 s to 64 s (both of those: 14 atoms, 16 k-points) on 4 vCPUs (AMD EPYC), summing to 1.9 min.", "r²SCAN+U search for the lowest filling of the orbitals (28 atoms, 15 k-points, spin-polarised, light settings): 17 s on 16 vCPUs (Intel Xeon).", "r²SCAN+U relaxation, 14 runs (spin-polarised): from 11 s (14 atoms, 7×7×7 k-mesh, 5 steps) to 6.0 min (28 atoms, 392 k-points, 11 steps) on 16 vCPUs (AMD EPYC), summing to 20 min.", "r²SCAN+U relaxation (28 atoms, 196 k-points, spin-polarised, 3 steps): 6.8 min on 16 vCPUs (AMD EPYC).", "r²SCAN+U single point, 2 runs (14 atoms, 4×4×4 k-mesh, spin-polarised): 35 s each on 4 vCPUs (AMD EPYC).", "r²SCAN+U single point, 5 runs (spin-polarised): from 11 s (14 atoms, 300 k-points) to 5.3 min (28 atoms, 378 k-points) on 16 vCPUs, summing to 9.3 min.", "r²SCAN+U relaxation, 4 runs (28 atoms, spin-polarised): from 1.9 min (64 k-points, 8 steps) to 7.3 min (192 k-points, 2 steps) on 16 vCPUs (Intel Xeon), summing to 17 min.", "r²SCAN+U single point with band energies, 3 runs (14 atoms, 300 k-points, spin-polarised): from 22 s (bands at 239 k-points) to 91 s (bands at 28 k-points) on 16 vCPUs (Intel Xeon), summing to 2.5 min.", "Together these used 18 vCPU-hours."]}}